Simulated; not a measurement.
{"material": "amorphous SiO₂/largely crystalline HfO₂ with an oxide layer of 50% Sr and 50% Zr", "family": "dipole layers between amorphous silica and largely crystalline hafnia", "design": {"dopant": "Zr", "codopant": "Sr", "share": 50}, "added_cations_1e14_per_cm2": {"Sr": 3.63, "Zr": 3.63}, "method": "Learned potentials made this structure. NEP89 quenched the two films, and PET-MAD relaxed them, and then, with every mass set to 25 u, melted the middle of the stack at 5000 K, held it at 3200 K for 4.5 ps, cooled it to 1400 K in 9 ps and then to 100 K, and relaxed it. r²SCAN at 500 eV (PAW, Γ point, dipole correction) then relaxed it for up to 12 steps, towards 0.12 eV/Å. Atoms tagged 0 stayed where the potentials put them, and those tagged 2 moved as one body. The undoped stacks' and crystalline oxides' values were calculated beforehand in the DFT code, with the same PAW files. A threshold shift is the vacuum step of a blank, which is the same stack with a layer of HfO₂, less this stack's.", "check_against_measurements": "This method missed its check: for six elements, differences between mean shifts were 0.32 V off, where 0.25 was allowed and predicting no change gives 0.44. That supports a large change's direction, and not its size. The other quantities are unchecked. Measured with Sr alone, in other stacks: the most negative of five caps of unknown dose (Kirsch et al., Applied Physics Letters, 2008), whose shifts were 0.25 to 0.6 V in size (Sivasubramani et al., VLSI Symposium 2007). No measured shift was compared for Zr.", "limits": "There is no silicon channel, gate metal or fixed charge, and the layer was put at the interface by hand. The potentials have no explicit long-range electrostatics. PET-MAD's energies favour large dipoles more than r²SCAN's do, so it probably exaggerates differences between layers. The slab's free faces can set its gap. The melt's height is fixed by an assumed volume for each oxide, which the added thickness mostly repeats.", "note": "This is one small glass. Its step scatters from glass to glass by 0.6 to 1.2 V, depending on the layer, so only the mean of many is a prediction. A state's shares are as the DFT code divides it among the atoms, and another division would give other shares.", "zero_of_the_shifts": "The blank only adds HfO₂ to HfO₂, which should shift nothing, yet its vacuum step lies 0.26 ± 0.05 V from that of the stack with no layer, for an unknown cause. So the zero of these shifts is unsure by about that much, and those from the blank were mostly more negative than the measured ones.", "threshold_shift_of_all_cells_V": {"mean": -0.602, "standard_error": 0.078, "cells": 128, "mean_from_the_stack_with_no_layer": -0.338}, "r2SCAN": {"vacuum_step_hafnia_less_silica_eV": -1.461, "slab_gap_eV": 4.396, "highest_filled_state_shares": {"O": 0.94, "Si": 0.02, "Hf": 0.02, "Zr": 0.01, "Sr": 0.01}, "lowest_empty_state_shares": {"O": 0.4, "Si": 0.0, "Hf": 0.54, "Zr": 0.06, "Sr": 0.0}, "threshold_shift_V": -0.467, "largest_force_left_eV_per_angstrom": 0.104, "dopants": {"Sr": {"effective_coordination_number": 6.59, "oxygen_bond_angstrom": 2.627, "share_of_its_oxygens_on_Si": 0.61, "share_of_its_oxygens_on_Hf": 0.57}, "Zr": {"effective_coordination_number": 5.66, "oxygen_bond_angstrom": 2.11, "share_of_its_oxygens_on_Si": 0.45, "share_of_its_oxygens_on_Hf": 0.64}}, "Si_O_Si_bridges": 39, "oxygens_on_one_Si": 18, "O_O_bonds": 0}, "structure_from_the_learned_potentials": {"cell_angstrom": [10.5, 10.5, 29.0], "elements": "O O O O Si O O Si Si Si O O Si O O O O Si Si O O O O O Si Si O Si O O O O O Si Si Si O Si Si Si Si O O O O O O Si O O O O O O O O O O Si Si Si O O Si O O Si O O O Si O O O O O Hf O O Hf O O O O Hf O O O O O O O Hf O Hf O Hf O O Hf O O Hf Hf Hf Hf O Hf Hf O O Hf O O Hf O O O O O O Hf Hf O Hf O O O O O Hf Hf Hf O O Hf O Hf O O Hf O O O Zr Sr O O Zr O O O O O O O Zr O Sr Sr O Zr O Sr", "tags": "10110100000110001001000101100101011111111000110110010101111011101001000121111222212212211111221112221112111221121212212121112112121222221221122211111111111111111111", "positions_angstrom": [[2.763, 6.834, 10.068], [8.428, 9.501, 7.337], [1.329, 2.536, 9.447], [2.905, 9.975, 13.079], [6.46, 1.243, 5.86], [7.469, 6.997, 12.028], [7.334, 5.438, 5.577], [0.918, 10.482, 6.375], [5.293, 10.36, 8.105], [8.407, 6.592, 6.036], [3.147, 2.494, 5.944], [9.296, 4.854, 12.846], [6.673, 8.094, 11.143], [2.041, 4.934, 5.914], [6.105, 4.55, 7.827], [6.341, 0.931, 7.453], [6.779, 9.522, 11.931], [0.314, 2.493, 8.187], [7.405, 8.448, 8.032], [1.504, 10.5, 10.016], [0.814, 1.424, 7.097], [8.409, 8.034, 5.205], [5.873, 8.886, 7.644], [4.973, 5.416, 9.804], [0.693, 5.272, 6.781], [6.952, 10.052, 13.48], [5.244, 1.602, 11.868], [3.574, 0.929, 5.989], [9.287, 2.164, 8.58], [5.316, 0.112, 9.692], [3.861, 0.274, 7.464], [5.484, 10.444, 14.032], [2.281, 0.068, 5.477], [0.482, 9.554, 9.161], [1.888, 10.026, 14.38], [3.045, 4.798, 13.366], [8.058, 0.633, 13.967], [1.21, 6.639, 9.602], [9.019, 1.228, 9.909], [7.528, 5.149, 16.532], [1.238, 1.469, 10.682], [7.872, 6.982, 7.528], [10.147, 10.115, 5.426], [5.003, 0.852, 5.19], [7.666, 8.69, 14.216], [0.454, 8.061, 9.729], [0.218, 3.897, 7.446], [5.864, 1.487, 10.404], [2.175, 1.826, 11.908], [9.927, 5.966, 6.01], [1.153, 6.205, 8.009], [5.068, 7.586, 11.236], [7.592, 0.254, 5.2], [2.365, 8.822, 15.302], [3.555, 4.084, 7.954], [7.502, 1.433, 10.39], [3.774, 5.274, 11.982], [5.256, 2.748, 9.584], [0.195, 5.578, 12.384], [6.264, 4.364, 6.195], [4.11, 6.308, 10.796], [9.52, 10.229, 9.496], [0.48, 5.726, 10.765], [4.898, 4.13, 8.868], [10.112, 1.615, 11.117], [6.743, 2.852, 5.746], [3.355, 4.049, 6.328], [3.501, 3.298, 13.867], [0.94, 9.397, 7.579], [4.732, 4.597, 5.64], [8.635, 9.6, 5.728], [7.301, 8.304, 9.666], [4.55, 9.543, 21.994], [7.299, 6.001, 15.152], [9.699, 7.889, 16.048], [3.125, 7.834, 20.23], [10.301, 3.899, 17.501], [7.319, 0.796, 23.754], [2.021, 9.541, 21.788], [0.779, 2.543, 23.376], [7.318, 7.799, 23.766], [3.03, 6.258, 18.172], [7.318, 4.292, 23.76], [4.875, 4.297, 23.802], [4.387, 0.665, 18.234], [4.875, 7.791, 23.805], [4.554, 2.545, 21.989], [8.436, 7.727, 19.987], [8.331, 0.712, 20.102], [8.404, 4.457, 20.202], [3.594, 4.285, 16.441], [5.65, 9.506, 18.334], [6.024, 2.544, 23.383], [9.797, 9.542, 21.997], [4.436, 4.588, 18.195], [3.179, 4.389, 20.088], [7.377, 2.727, 19.707], [4.877, 0.796, 23.805], [7.27, 6.052, 21.805], [6.022, 9.543, 23.386], [3.432, 2.582, 18.308], [0.632, 7.682, 19.75], [9.746, 0.669, 18.379], [0.773, 6.044, 23.379], [1.919, 2.459, 19.674], [1.739, 9.476, 19.646], [0.668, 0.771, 19.905], [3.436, 7.793, 22.274], [6.018, 6.044, 23.386], [0.702, 4.081, 19.465], [0.294, 5.932, 17.86], [8.683, 7.795, 22.287], [5.94, 4.212, 19.656], [7.268, 9.545, 21.801], [7.016, 5.994, 19.67], [4.553, 6.045, 21.986], [10.131, 4.297, 23.807], [0.933, 3.787, 15.829], [2.072, 7.797, 23.752], [3.134, 9.45, 18.172], [9.799, 6.047, 21.993], [1.672, 5.906, 19.625], [7.181, 9.394, 19.665], [3.275, 0.736, 20.1], [3.439, 4.295, 22.271], [0.401, 9.474, 18.05], [4.328, 1.266, 16.353], [2.025, 2.546, 21.788], [0.973, 2.108, 17.752], [2.072, 4.29, 23.745], [4.418, 7.871, 18.731], [3.44, 0.794, 22.271], [8.686, 4.296, 22.286], [10.132, 0.795, 23.805], [9.801, 2.547, 21.993], [0.777, 9.541, 23.378], [8.4, 9.498, 18.072], [8.689, 0.795, 22.283], [2.072, 0.791, 23.742], [6.149, 1.55, 18.632], [8.454, 6.663, 13.684], [2.022, 6.05, 21.792], [10.13, 7.792, 23.81], [7.274, 2.549, 21.799], [9.28, 9.692, 15.253], [4.34, 8.162, 13.992], [6.309, 4.158, 16.957], [9.32, 0.826, 16.341], [9.694, 7.727, 18.184], [10.468, 6.955, 13.257], [3.266, 6.048, 14.32], [1.411, 4.65, 12.998], [8.777, 4.153, 16.152], [2.118, 1.144, 14.767], [8.066, 6.097, 17.816], [8.852, 2.576, 18.312], [3.769, 1.33, 13.159], [5.538, 6.307, 18.16], [10.4, 2.53, 13.843], [1.489, 6.574, 15.773], [0.291, 10.039, 14.039], [2.655, 2.618, 16.269], [5.916, 7.771, 20.135], [6.918, 1.928, 16.18]]}, "structure_after_r2SCAN": {"cell_angstrom": [10.5, 10.5, 29.0], "elements": "O O O O Si O O Si Si Si O O Si O O O O Si Si O O O O O Si Si O Si O O O O O Si Si Si O Si Si Si Si O O O O O O Si O O O O O O O O O O Si Si Si O O Si O O Si O O O Si O O O O O Hf O O Hf O O O O Hf O O O O O O O Hf O Hf O Hf O O Hf O O Hf Hf Hf Hf O Hf Hf O O Hf O O Hf O O O O O O Hf Hf O Hf O O O O O Hf Hf Hf O O Hf O Hf O O Hf O O O Zr Sr O O Zr O O O O O O O Zr O Sr Sr O Zr O Sr", "tags": "10110100000110001001000101100101011111111000110110010101111011101001000121111222212212211111221112221112111221121212212121112112121222221221122211111111111111111111", "positions_angstrom": [[2.701, 6.801, 10.136], [8.428, 9.501, 7.337], [1.336, 2.549, 9.431], [2.86, 9.96, 12.999], [6.46, 1.243, 5.86], [7.537, 7.057, 11.992], [7.334, 5.438, 5.577], [0.918, 10.482, 6.375], [5.293, 10.36, 8.105], [8.407, 6.592, 6.036], [3.147, 2.494, 5.944], [9.205, 4.86, 12.784], [6.628, 8.049, 11.116], [2.041, 4.934, 5.914], [6.105, 4.55, 7.827], [6.341, 0.931, 7.453], [6.596, 9.514, 11.838], [0.314, 2.493, 8.187], [7.405, 8.448, 8.032], [1.5, 10.495, 9.988], [0.814, 1.424, 7.097], [8.409, 8.034, 5.205], [5.873, 8.886, 7.644], [4.974, 5.493, 9.694], [0.693, 5.272, 6.781], [6.854, 10.087, 13.337], [5.277, 1.605, 11.92], [3.574, 0.929, 5.989], [9.287, 2.164, 8.58], [5.299, 0.148, 9.687], [3.861, 0.274, 7.464], [5.442, 10.471, 14.018], [2.281, 0.068, 5.477], [0.471, 9.548, 9.156], [1.735, 9.969, 14.214], [2.954, 4.73, 13.167], [7.98, 0.683, 13.719], [1.166, 6.624, 9.594], [9.019, 1.225, 9.904], [7.205, 5.148, 16.187], [1.273, 1.468, 10.65], [7.872, 6.982, 7.528], [10.147, 10.115, 5.426], [5.003, 0.852, 5.19], [7.551, 8.762, 14.102], [0.439, 8.058, 9.725], [0.218, 3.897, 7.446], [5.857, 1.499, 10.432], [2.281, 1.809, 11.808], [9.927, 5.966, 6.01], [1.153, 6.205, 8.009], [5.041, 7.48, 11.283], [7.592, 0.254, 5.2], [2.252, 8.779, 15.144], [3.555, 4.084, 7.954], [7.505, 1.434, 10.408], [3.77, 5.002, 11.783], [5.262, 2.783, 9.636], [0.109, 5.53, 12.274], [6.264, 4.364, 6.195], [4.075, 6.228, 10.769], [9.507, 10.223, 9.496], [0.357, 5.675, 10.654], [4.898, 4.13, 8.868], [10.137, 1.612, 11.102], [6.743, 2.852, 5.746], [3.355, 4.049, 6.328], [3.35, 3.27, 13.839], [0.94, 9.397, 7.579], [4.732, 4.597, 5.64], [8.635, 9.6, 5.728], [7.27, 8.29, 9.654], [4.271, 9.593, 21.596], [6.996, 6.071, 14.874], [9.406, 7.727, 15.636], [2.848, 7.914, 19.848], [9.989, 3.952, 17.168], [7.04, 0.847, 23.355], [1.742, 9.592, 21.39], [0.5, 2.594, 22.978], [7.04, 7.85, 23.367], [2.765, 6.37, 17.838], [7.039, 4.342, 23.362], [4.596, 4.348, 23.404], [4.121, 0.721, 17.798], [4.596, 7.842, 23.407], [4.275, 2.596, 21.591], [8.165, 7.793, 19.556], [8.061, 0.732, 19.698], [8.116, 4.505, 19.81], [3.124, 4.472, 16.154], [5.392, 9.554, 17.89], [5.745, 2.594, 22.984], [9.518, 9.593, 21.598], [4.138, 4.668, 17.813], [2.909, 4.433, 19.684], [7.072, 2.78, 19.327], [4.598, 0.846, 23.407], [6.991, 6.102, 21.406], [5.743, 9.593, 22.988], [3.186, 2.624, 17.889], [0.354, 7.74, 19.35], [9.5, 0.748, 18.016], [0.494, 6.094, 22.98], [1.676, 2.508, 19.284], [1.463, 9.521, 19.246], [0.412, 0.8, 19.527], [3.157, 7.844, 21.875], [5.739, 6.095, 22.988], [0.434, 4.126, 19.117], [0.036, 5.961, 17.509], [8.404, 7.846, 21.889], [5.655, 4.266, 19.272], [6.989, 9.595, 21.402], [6.728, 6.042, 19.294], [4.274, 6.096, 21.588], [9.852, 4.348, 23.409], [0.591, 3.81, 15.502], [1.793, 7.847, 23.354], [2.868, 9.531, 17.805], [9.52, 6.098, 21.594], [1.396, 5.958, 19.251], [6.927, 9.457, 19.215], [3.022, 0.808, 19.698], [3.16, 4.345, 21.872], [0.107, 9.507, 17.594], [4.086, 1.353, 15.901], [1.746, 2.596, 21.39], [0.696, 2.174, 17.428], [1.793, 4.341, 23.347], [4.155, 7.944, 18.36], [3.162, 0.844, 21.873], [8.408, 4.346, 21.887], [9.853, 0.846, 23.407], [9.522, 2.598, 21.595], [0.498, 9.592, 22.979], [8.133, 9.546, 17.568], [8.41, 0.845, 21.884], [1.793, 0.842, 23.343], [5.878, 1.572, 18.245], [8.466, 6.744, 13.69], [1.744, 6.1, 21.394], [9.851, 7.842, 23.411], [6.995, 2.6, 21.4], [9.135, 9.727, 15.11], [4.314, 8.148, 13.885], [5.963, 4.174, 16.588], [9.177, 0.993, 16.0], [9.429, 7.722, 17.797], [10.495, 6.905, 13.15], [3.194, 6.074, 13.986], [1.333, 4.573, 12.816], [8.439, 4.138, 15.792], [1.823, 1.099, 14.577], [7.806, 6.049, 17.477], [8.564, 2.627, 17.972], [3.735, 1.289, 13.176], [5.27, 6.372, 17.77], [9.951, 2.508, 13.652], [1.372, 6.515, 15.438], [0.142, 9.86, 13.866], [2.347, 2.708, 15.898], [5.651, 7.852, 19.741], [6.677, 1.941, 15.789]]}, "run_times": ["melt and quench of 2 cells with the learned potential PET-MAD, 64 runs (164 atoms): 3,184 to 4,962 s each on 4 vCPUs (AMD EPYC, Intel Xeon).", "r²SCAN relaxation, 128 runs (164 atoms): 120 to 1,260 s each on 16 vCPUs (AMD EPYC, Intel Xeon).", "HSE06 single point, 4 runs (164 atoms): 461 to 1,024 s each on 16 vCPUs (AMD EPYC, Intel Xeon)."]}